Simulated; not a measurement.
{"formula": "Ba2YAlSe5", "space_group": "P-1", "property": "point defect", "of": {"defect": "Al vacancy"}, "method": {"name": "HSE06 supercell at one k-point, with the atoms held where r²SCAN+rVV10 left them after a search in PBEsol, and corrected for its size", "program": "VASP 6.6.1, with our DFT code for the band gap and the permittivities, and pydefect 0.10.1 for the correction"}, "notes": ["Charges from +1 to −3 were calculated, in a supercell of 54 atoms whose images lie 10.6 Å apart. There, at one mean-value k-point, away from Γ, VASP relaxed 36 defect structures with PBEsol, and then, with r²SCAN+rVV10, the best at each charge that the defect held. A relaxation stops, often at its first step in the second functional, once it is predicted to gain under 4 meV more in the first or 8 meV in the second, and that gain is counted. One that runs out of steps may have up to 50 meV left. The size correction (after Kumagai and Oba) uses a static permittivity of 11.5 to 12.5 by axis.", "At a charge of −1 or above, the vacancy's holes can bond the anions around it in many ways. So further starting structures brought those anions together, or moved one towards the empty site. The most promising new structures, if any, were also relaxed in r²SCAN+rVV10, and count where it finds them clearly lower. A still lower one isn't ruled out.", "Only the nearest neighbours are listed, so longer bonds may be left out.", "The remaining notes are on the crystal's structure and ground state.", "The gap in r²SCAN+rVV10 is typically 20 to 30% too narrow, by our tests."], "caution": "Some of these results are doubtful; see the notes after them.", "values": {"host_band_gap_eV": 2.53, "stable_charges": [1, -1, -2, -3], "transition_levels": [{"charges": "+1/-1", "above_valence_band_eV": 1.01, "below_conduction_band_eV": 1.52}, {"charges": "-1/-2", "above_valence_band_eV": 1.75, "below_conduction_band_eV": 0.79}, {"charges": "-2/-3", "above_valence_band_eV": 1.87, "below_conduction_band_eV": 0.66}]}, "structure": {"cell": {"a": 7.293, "b": 8.683, "c": 9.424, "alpha": 103.57, "beta": 102.9, "gamma": 107.46}, "sites": [["Ba", "2i", 0.1308, 0.4759, 0.2893], ["Ba", "2i", 0.1627, 0.991, 0.2951], ["Y", "2i", 0.4977, 0.2295, 0.998], ["Al", "2i", 0.3044, 0.3717, 0.6899], ["Se", "2i", 0.008, 0.7582, 0.5057], ["Se", "2i", 0.2037, 0.9108, 0.9453], ["Se", "2i", 0.2117, 0.4076, 0.9252], ["Se", "2i", 0.4815, 0.6499, 0.6876], ["Se", "2i", 0.488, 0.1866, 0.6852]], "relaxed_in": "r²SCAN+rVV10", "starting_structure": "a guess, made by putting other elements into another crystal's structure, and relaxing or resizing it with learned potentials"}, "ground_state": {"method": "r²SCAN+rVV10", "program": "our DFT code", "energy_above_hull_meV_per_atom": 0, "magnetic_order": "none"}, "notes_on_the_results": {"notes": ["VASP then ran HSE06 on five of the defect's structures and on the perfect cell, with the atoms held. Those are the states that were stable in r²SCAN or might become so, and the hybrid hasn't tested any other charge. The valence-band top is the perfect cell's highest level, moved by r²SCAN's step from its k-point to the true top, and the gap of 2.5 eV is HSE06's by our DFT code.", "As the Fermi level rises through the gap, the defect's charge goes from +1 to −1, then −2, then −3. (+1/−1) lies 1.01 eV above the valence-band top and 1.52 eV below the conduction-band bottom. It takes more than one electron at once (negative U), and there the charge 0 lies 0.11 eV higher. (−1/−2) lies 1.75 eV above the valence-band top and 0.79 eV below the conduction-band bottom. (−2/−3) lies 1.87 eV above the valence-band top and 0.66 eV below the conduction-band bottom.", "Counting from the valence-band top, the study from r²SCAN+rVV10's energies, in the same gap, has (+1/−1) at 0.94 eV; (−1/−2) at 1.50 eV; (−2/−3) at 1.88 eV.", "At a charge of −3, its 4 nearest Se (at first 2.34 to 2.44 Å away) move about 0.15 Å outwards. At a charge of −2, with one unpaired electron and 73% of the atoms' spin on one Se, its 4 nearest Se (at first 2.34 to 2.44 Å away) move by up to 0.1 Å outwards and 0.1 Å inwards. At a charge of −1, its 4 nearest Se (at first 2.34 to 2.44 Å away) move by up to 0.4 Å outwards and 0.6 Å inwards, and two Se have formed a bond of 2.43 Å. At a charge of +1, one Se atom nearby moves 1.6 Å towards the site, and then has 2 Se at 2.36 Å.", "The charge −2 is stable by only 0.06 eV, which is within this method's error, so it may not be stable at all. HSE06 often makes so wide a gap too narrow, by a few tenths of an eV or, in the widest, by over 2 eV, so levels may lie further from one edge or both than is given, and one just inside the true gap may be missed."], "on_the_method": {"known_error": "This sort of defect wasn't checked systematically, but donors' levels deeper than 0.1 eV were 0.3 eV from measured ones on average, and anion vacancies' 0.5 eV."}}, "run_times": {"this_property": ["Our DFT code, r²SCAN single point (18 atoms, 24 k-points): 19 s on 4 vCPUs (AMD EPYC).", "Our DFT code, r²SCAN single point (18 atoms, 80 k-points): 17 s on 16 vCPUs (AMD EPYC).", "Our DFT code, r²SCAN single point with band energies, 3 runs (18 atoms, 24 k-points): from 10 s (bands at 14 k-points) to 22 s (bands at 93 k-points) on 16 vCPUs (AMD EPYC), summing to 44 s.", "Our DFT code, HSE06 single point with band energies (18 atoms, 24 k-points, bands at 1 k-point): 3.9 min on 32 vCPUs (Intel Xeon).", "Our DFT code, r²SCAN single point with band energies (18 atoms, 36 k-points, bands at 4 k-points): 8 s on 16 vCPUs (AMD EPYC).", "Our DFT code, r²SCAN DFPT Γ-point phonons, permittivity and Born charges with their ground state (18 atoms, 36 k-points, further k-points of its own for the field's response): 94 s on 16 vCPUs (AMD EPYC).", "pydefect, finite-size charge corrections, 41 runs: 2 to 4 s each on 4 vCPUs, summing to 95 s.", "Its runs, timed or not, include those on the perfect crystal, and the semilocal search for the defect's structures."]}}